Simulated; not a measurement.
{"material": "CuPd(110) on TiO₂(001) (anatase structure)", "family": "metal films on oxides and halides", "design": {"metal": "CuPd(110)", "substrate": "anatase(001)"}, "interface": "CuPd(110) on TiO₂(001) (anatase structure)", "metal_structure": "caesium chloride", "model": "A clean film on a clean face, at 0 K. It is strained to a common cell with at least six of its atoms to a layer, and never to a smaller one or a multiple of that, even where the two lattices match, so it usually meets the face at many different sites. The work of adhesion is the work to part them, or twice the metal's surface energy if that is less. The contact angle follows from it by the Young–Dupré equation.", "method": "r²SCAN+rVV10 with PAW at 450 eV, in the DFT code. The learned potential PET-MAD searched for the face's reconstruction and the film's placing, and DFT relaxed the lowest that it found, with the ceramic's lower half held and the film's outer layers rigid. There is no dipole correction. Each material's crystal and surface energy, and an insulator's band edges, were calculated once beforehand, and aren't among this design's timed runs.", "check_against_measurements": {"summary": "The work of adhesion was compared with published wetting, mostly read at second hand (Harding 1970, Ogino 1973, Li 1992, Gladkikh 2015, and others). Nearly all is of liquid drops, whose works were divided by 0.78, the median ratio of the liquids' measured tensions to the calculated surface energies. On 46 pairs, changes were 0.73 J/m² off, against 0.84 for predicting none, but changes of substrate alone were no better than predicting none, and Fe, Co and Ni on silica came out about 1 J/m² too low. So the least change is supported only for a change of metal. A single contact angle, fitted to all pairs, does better, at 0.60. Pairs that reacted in the laboratory were left out, though some are allowed here, such as Ti on MgO. The angle was not scored, and the height and the barrier are unchecked. Three pairs that were found later, on Y₂O₃ and BaTiO₃, were missed by 0.4 to 0.6 J/m², and leave those figures nearly as they are. Only 16 of the listed crystals were compared, so the rest are unchecked, as are films of Sb, Bi and compounds.", "properties": {"work of adhesion": {"bar": "missed, with an error in a change of 0.73 J/m² where at most 0.45 was allowed, and 73% of signs right where 80% were needed", "least_change_taken_as_resolved": "0.8 J/m²"}}, "failed": {"a work of adhesion's change between two substrates": "an error in a change of 0.68 J/m², against a bar of 0.45 and 0.60 for predicting no change"}}, "warnings": ["A barrier below about 1 eV may be no barrier at all, since r²SCAN's Fermi level stops near its own conduction edge, which lies up to 0.8 eV below HSE06's.", "There is no Hubbard U, and no spin unless the metal is a magnet, so electrons that pass to the oxide's cations are poorly described.", "The film is perfectly ordered, and none of its elements is let gather at a face. Its contact angle is only formal."], "work_of_adhesion_J_per_m2": 1.26, "work_to_part_J_per_m2": 1.26, "work_to_part_before_sides_relax_J_per_m2": 1.45, "work_to_part_by_PET_MAD_J_per_m2": 0.87, "given_back_as_sides_relax_J_per_m2": {"film": 0.04, "ceramic": 0.14}, "contact_angle_degrees": 111, "metal_surface_energy_J_per_m2": 1.95, "ceramic_surface_energy_mean_of_both_faces_J_per_m2": 1.35, "first_layer_above_highest_ceramic_atom_angstrom": 1.89, "first_layer_to_nearest_ceramic_atom": {"Cu–O": {"least_angstrom": 2.0, "mean_angstrom": 2.44, "film_atoms": 6, "film_atoms_near_the_least": 3, "near_means_within_angstrom": 0.35}, "Cu–Ti": {"least_angstrom": 2.67, "mean_angstrom": 2.88, "film_atoms": 6, "film_atoms_near_the_least": 5, "near_means_within_angstrom": 0.35}, "Pd–O": {"least_angstrom": 2.15, "mean_angstrom": 2.58, "film_atoms": 6, "film_atoms_near_the_least": 3, "near_means_within_angstrom": 0.35}, "Pd–Ti": {"least_angstrom": 2.59, "mean_angstrom": 2.89, "film_atoms": 6, "film_atoms_near_the_least": 4, "near_means_within_angstrom": 0.35}}, "in_the_top_angstrom_of_a_cell_of_the_bare_face": "2 O and 1 Ti", "area_angstrom2": 71.3, "film_principal_strains": [0.0064, -0.0512], "angle_as_laid_between_film_shortest_in_plane_bond_and_face_shortest_repeat_degrees": 7.1, "k_mesh": [3, 3, 1], "electron_barrier_with_HSE06_edges_eV": 0.41, "ceramic_HSE06_gap_on_its_mesh_eV": 3.67, "barrier_range_over_the_middle_atoms_eV": 0.29, "barrier_definition": "The bulk's HSE06 conduction edge, lined up on the electrostatic potential at the slab's middle atoms, less the slab's r²SCAN+rVV10 Fermi level. The range is the span of those atoms' line-ups. That span is between single sites of a thin, relaxed slab, and isn't the mean's error. In 173 test designs the innermost atoms alone moved the mean by at most about 0.25 eV.", "bulk_HSE06_and_r2SCAN_edges_seconds_on_16_CPUs": 140, "crystals": ["CuPd is indexed in Pm-3m, with a = 2.966 Å, as DFT relaxed it. It started from the Crystallography Open Database's entry 9008813, which PET-MAD relaxed first."], "structure_relaxed_by_PET_MAD": {"cell_angstrom": [[3.776, 7.551, 0.0], [-7.551, 3.776, 0.0], [0.0, 0.0, 27.608]], "elements": ["O", "O", "O", "O", "O", "Ti", "Ti", "Ti", "Ti", "Ti", "O", "O", "O", "O", "O", "O", "O", "O", "O", "O", "Ti", "Ti", "Ti", "Ti", "Ti", "O", "O", "O", "O", "O", "O", "O", "O", "O", "O", "Ti", "Ti", "Ti", "Ti", "Ti", "O", "O", "O", "O", "O", "O", "O", "O", "O", "O", "Ti", "Ti", "Ti", "Ti", "Ti", "O", "O", "O", "O", "O", "Pd", "Pd", "Pd", "Pd", "Pd", "Pd", "Cu", "Cu", "Cu", "Cu", "Cu", "Cu", "Pd", "Pd", "Pd", "Pd", "Pd", "Pd", "Cu", "Cu", "Cu", "Cu", "Cu", "Cu", "Pd", "Pd", "Pd", "Pd", "Pd", "Pd", "Cu", "Cu", "Cu", "Cu", "Cu", "Cu", "Pd", "Pd", "Pd", "Pd", "Pd", "Pd", "Cu", "Cu", "Cu", "Cu", "Cu", "Cu"], "positions_angstrom": [[-3.775, 5.462, 5.5], [-3.775, 9.238, 5.5], [0.001, 1.686, 5.5], [0.001, 5.462, 5.5], [0.001, 9.238, 5.5], [-3.775, 3.813, 6.056], [-3.775, 7.588, 6.056], [0.001, 0.037, 6.056], [0.001, 3.813, 6.056], [0.001, 7.588, 6.056], [-1.887, 3.582, 6.418], [-1.887, 7.357, 6.418], [-5.663, 3.582, 6.418], [-5.663, 7.357, 6.418], [1.888, 7.357, 6.418], [-3.775, 3.867, 7.98], [-3.775, 7.643, 7.98], [0.0, 0.092, 7.98], [0.0, 3.867, 7.98], [0.0, 7.643, 7.98], [-1.887, 3.743, 8.373], [-1.887, 7.518, 8.373], [-5.662, 3.743, 8.373], [-5.662, 7.518, 8.373], [1.889, 7.518, 8.373], [-1.888, 5.664, 8.784], [-1.888, 9.439, 8.784], [-5.664, 5.664, 8.784], [1.888, 5.664, 8.784], [-1.888, 1.888, 8.784], [-1.905, 3.768, 10.379], [-1.904, 7.546, 10.371], [-5.661, 3.773, 10.375], [1.888, 3.772, 10.376], [1.878, 7.546, 10.367], [-1.919, 5.64, 10.76], [-1.882, 9.413, 10.754], [-5.634, 5.638, 10.758], [1.868, 5.642, 10.751], [-1.902, 1.863, 10.759], [-3.786, 5.69, 11.201], [-3.786, 9.481, 11.152], [0.009, 1.926, 11.184], [-0.019, 5.678, 11.174], [-3.778, 1.898, 11.18], [-1.912, 5.649, 12.733], [-1.889, 9.371, 12.727], [-5.648, 5.603, 12.769], [1.868, 5.64, 12.736], [-1.89, 1.747, 12.727], [-3.782, 5.739, 13.217], [-3.782, 9.496, 13.086], [-0.003, 1.91, 13.095], [-0.022, 5.646, 13.123], [-3.781, 1.869, 13.153], [-3.696, 3.643, 13.668], [-3.795, 7.566, 13.617], [-3.755, 11.291, 13.572], [-0.058, 3.748, 13.578], [-0.054, 7.463, 13.768], [-1.392, 9.444, 15.77], [0.529, 13.236, 15.808], [-3.877, 10.726, 15.654], [-2.018, 14.457, 15.737], [-6.415, 11.998, 15.7], [-4.482, 15.715, 15.638], [-1.688, 11.973, 15.667], [-3.603, 8.164, 15.529], [-4.21, 13.209, 15.803], [-6.055, 9.452, 15.689], [-6.754, 14.543, 15.509], [-8.602, 10.722, 15.495], [-0.424, 11.318, 17.825], [-2.326, 7.525, 17.765], [-2.943, 12.572, 17.89], [-4.816, 8.799, 17.811], [-5.534, 13.82, 17.818], [-7.367, 10.059, 17.812], [-2.659, 10.068, 17.859], [-0.774, 13.844, 17.888], [-5.151, 11.311, 17.83], [-3.291, 15.092, 17.853], [-7.695, 12.561, 17.875], [-5.725, 16.319, 17.846], [-1.392, 9.407, 20.01], [0.496, 13.183, 20.01], [-3.909, 10.666, 20.01], [-2.022, 14.441, 20.01], [-6.426, 11.924, 20.01], [-4.539, 15.7, 20.01], [-1.707, 11.924, 20.01], [-3.595, 8.149, 20.01], [-4.224, 13.183, 20.01], [-6.112, 9.407, 20.01], [-6.741, 14.441, 20.01], [-8.629, 10.666, 20.01], [-0.448, 11.295, 22.108], [-2.336, 7.519, 22.108], [-2.965, 12.554, 22.108], [-4.853, 8.778, 22.108], [-5.482, 13.812, 22.108], [-7.37, 10.036, 22.108], [-2.651, 10.036, 22.108], [-0.763, 13.812, 22.108], [-5.168, 11.295, 22.108], [-3.28, 15.071, 22.108], [-7.685, 12.554, 22.108], [-5.797, 16.329, 22.108]]}, "structure_relaxed_by_DFT": {"cell_angstrom": [[3.776, 7.551, 0.0], [-7.551, 3.776, 0.0], [0.0, 0.0, 27.608]], "elements": ["O", "O", "O", "O", "O", "Ti", "Ti", "Ti", "Ti", "Ti", "O", "O", "O", "O", "O", "O", "O", "O", "O", "O", "Ti", "Ti", "Ti", "Ti", "Ti", "O", "O", "O", "O", "O", "O", "O", "O", "O", "O", "Ti", "Ti", "Ti", "Ti", "Ti", "O", "O", "O", "O", "O", "O", "O", "O", "O", "O", "Ti", "Ti", "Ti", "Ti", "Ti", "O", "O", "O", "O", "O", "Pd", "Pd", "Pd", "Pd", "Pd", "Pd", "Cu", "Cu", "Cu", "Cu", "Cu", "Cu", "Pd", "Pd", "Pd", "Pd", "Pd", "Pd", "Cu", "Cu", "Cu", "Cu", "Cu", "Cu", "Pd", "Pd", "Pd", "Pd", "Pd", "Pd", "Cu", "Cu", "Cu", "Cu", "Cu", "Cu", "Pd", "Pd", "Pd", "Pd", "Pd", "Pd", "Cu", "Cu", "Cu", "Cu", "Cu", "Cu"], "positions_angstrom": [[-3.775, 5.462, 5.5], [-3.775, 9.238, 5.5], [0.001, 1.686, 5.5], [0.001, 5.462, 5.5], [0.001, 9.238, 5.5], [-3.775, 3.813, 6.056], [-3.775, 7.588, 6.056], [0.001, 0.037, 6.056], [0.001, 3.813, 6.056], [0.001, 7.588, 6.056], [-1.887, 3.582, 6.418], [-1.887, 7.357, 6.418], [-5.663, 3.582, 6.418], [-5.663, 7.357, 6.418], [1.888, 7.357, 6.418], [-3.775, 3.867, 7.98], [-3.775, 7.643, 7.98], [0.0, 0.092, 7.98], [0.0, 3.867, 7.98], [0.0, 7.643, 7.98], [-1.887, 3.743, 8.373], [-1.887, 7.518, 8.373], [-5.662, 3.743, 8.373], [-5.662, 7.518, 8.373], [1.889, 7.518, 8.373], [-1.888, 5.664, 8.784], [-1.888, 9.439, 8.784], [-5.664, 5.664, 8.784], [1.888, 5.664, 8.784], [-1.888, 1.888, 8.784], [-1.92, 3.765, 10.368], [-1.906, 7.545, 10.36], [-5.67, 3.769, 10.365], [1.874, 3.769, 10.364], [1.868, 7.543, 10.36], [-1.935, 5.65, 10.767], [-1.884, 9.423, 10.765], [-5.658, 5.648, 10.769], [1.855, 5.65, 10.76], [-1.911, 1.872, 10.773], [-3.8, 5.673, 11.19], [-3.792, 9.447, 11.156], [-0.008, 1.901, 11.183], [-0.027, 5.654, 11.17], [-3.789, 1.875, 11.192], [-1.924, 5.682, 12.721], [-1.896, 9.406, 12.735], [-5.666, 5.63, 12.758], [1.857, 5.66, 12.738], [-1.906, 1.799, 12.733], [-3.788, 5.687, 13.21], [-3.792, 9.456, 13.081], [-0.012, 1.88, 13.116], [-0.033, 5.645, 13.116], [-3.789, 1.877, 13.175], [-3.722, 3.716, 13.641], [-3.805, 7.578, 13.62], [-3.775, 11.302, 13.519], [-0.066, 3.768, 13.545], [-0.072, 7.492, 13.714], [-1.372, 9.462, 15.672], [0.567, 13.249, 15.736], [-3.85, 10.74, 15.598], [-2.008, 14.458, 15.617], [-6.37, 12.018, 15.606], [-4.466, 15.752, 15.577], [-1.646, 11.98, 15.611], [-3.58, 8.163, 15.518], [-4.191, 13.235, 15.754], [-6.031, 9.461, 15.651], [-6.735, 14.552, 15.481], [-8.566, 10.754, 15.482], [-0.404, 11.34, 17.755], [-2.301, 7.55, 17.715], [-2.92, 12.589, 17.806], [-4.797, 8.823, 17.752], [-5.499, 13.848, 17.755], [-7.342, 10.08, 17.745], [-2.632, 10.084, 17.777], [-0.758, 13.867, 17.787], [-5.131, 11.335, 17.757], [-3.254, 15.112, 17.767], [-7.658, 12.586, 17.775], [-5.706, 16.348, 17.781], [-1.38, 9.408, 19.923], [0.508, 13.184, 19.923], [-3.897, 10.667, 19.923], [-2.009, 14.442, 19.923], [-6.414, 11.925, 19.923], [-4.526, 15.701, 19.923], [-1.694, 11.925, 19.923], [-3.582, 8.149, 19.923], [-4.211, 13.184, 19.923], [-6.099, 9.408, 19.923], [-6.728, 14.442, 19.923], [-8.616, 10.666, 19.923], [-0.436, 11.296, 22.02], [-2.323, 7.52, 22.02], [-2.953, 12.554, 22.02], [-4.84, 8.779, 22.02], [-5.47, 13.813, 22.02], [-7.358, 10.037, 22.02], [-2.638, 10.037, 22.02], [-0.75, 13.813, 22.02], [-5.155, 11.296, 22.02], [-3.267, 15.072, 22.02], [-7.672, 12.554, 22.02], [-5.784, 16.33, 22.02]]}, "run_times": ["search of a film's placings with PET-MAD (108 atoms): 74 s on 16 vCPUs (AMD EPYC).", "r²SCAN+rVV10 relaxation of a slab, 5 runs (48 to 108 atoms): 28 to 393 s each on 16 vCPUs (AMD EPYC).", "r²SCAN+rVV10 levels of a slab (108 atoms): 63 s on 16 vCPUs (AMD EPYC)."]}